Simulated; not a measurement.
{"fragment": "CH3C(CH2)CH3", "formula": "C4H8", "face": "Ir(111)", "about": "Part of a network of reactions for the thermal atomic layer deposition of Ir on itself. The slab was cut from the crystal at rev-vdW-DF2's lattice (a = 3.859 Å), and is 11.1 Å thick, with its lowest 67% of atoms held. In rev-vdW-DF2's tests of this slab with Cl, CO and an adatom, a finer k-mesh than the energies' moved an energy of adsorption by up to 0.02 eV (1.0%), a wider cell (where the site was the same) by 0.05 eV (2.3%), and more held layers by 0.06 eV (2.9%), where the percentages are of those energies' mean size.", "method": "Plane-wave PAW DFT. rev-vdW-DF2 made the structures and vibrations, from starts that learned potentials proposed, and r²SCAN+rVV10, optB88-vdW and RPBE are single points on those structures. optB88-vdW is close kin to rev-vdW-DF2, so their agreement shows little, and RPBE has no dispersion, so it binds large fragments too weakly. A star marks what is adsorbed. Each fragment is alone in its cell on a clean face, where a film that grows is crowded and rough. Energies are electronic, with no zero-point energy unless they say so. The slab is Ir96, with its lowest 64 atoms held, in a cell of 1.03 nm² by 27.5 Å, with a dipole correction. Its k-mesh is 2×2 shifted for structures and 3×3 shifted for energies, which are extrapolated from a Gaussian smearing of 0.2 eV. Each energy had a search for lower electronic states. rev-vdW-DF2's also tested for a magnet, and the other methods have spin only where it found one. Free molecules and solids were relaxed in rev-vdW-DF2 too, in cells and meshes of their own, and each method has one cutoff for them and the slab. Atoms count as bonded within 1.22 times the sum of their covalent radii plus 0.1 Å, and hollows of different stacking aren't told apart. Wavenumbers are with the slab held still, so by the reduced mass the stretch of a bond to one of its atoms is too low, by up to about half where that atom is much the lighter.", "search": "The learned potential PET-MAD relaxed 112 starts, which were made by docking it at random sites. It then tried 64 changes to the lowest. Another learned potential relaxed 144 more starts. DFT relaxed 3 of the proposed structures.", "known_errors": ["Against 9 binding energies of H, O and small molecules on Ru, Rh and Ir, derived from measurements, the mean absolute error was 0.33 eV (29% of the mean size) in rev-vdW-DF2, 0.49 (43%) in r²SCAN+rVV10, 0.33 (29%) in optB88-vdW and 0.29 (25%) in RPBE. In rev-vdW-DF2, all of them were too strong. RPBE's error is mostly that of NH₃ and two alkanes, which it binds too weakly or not at all. In rev-vdW-DF2, 7 differences between them of over 0.2 eV (0.61 on average) were 25% off, and 100% had the right sign. So rev-vdW-DF2 missed our pass mark (0.2 eV and 25%, with differences under 50% off and 85% right in sign). Trends between faces are barely tested. No measured case had a halogen, a precursor or a large ligand, or was on Mo or a compound.", "A random 75 early fragments were searched again, about three times as hard and from another seed. In rev-vdW-DF2 that found a state over 0.1 eV lower (3% of a mean formation energy) in 6 of them, by at most 0.8 eV. The larger ones among them had had about 50 to 65 starts on PET-MAD, where later ones have 112."], "adsorption_energy_eV": {"reaction": "CH3C(CH2)CH3(g) → CH3C(CH2)CH3*", "rev-vdW-DF2": -1.29, "r²SCAN+rVV10": -1.56, "optB88-vdW": -1.28, "RPBE": -0.03, "range": "1.53 eV, 147% of their mean size (0.28 eV without RPBE)", "signs": "too near zero to tell"}, "formation_energy_eV": {"reaction": "4 CH4(g) → CH3C(CH2)CH3* + 4 H2(g)", "rev-vdW-DF2": 2.0, "r²SCAN+rVV10": 2.14, "optB88-vdW": 1.98, "RPBE": 3.65, "range": "1.67 eV, 68% of their mean size (0.16 eV without RPBE)", "signs": "agree"}, "desorption": {"about": "Whole, by detailed balance with an ideal gas, assuming that every collision sticks with no barrier, on 15 sites a nm². It may react sooner. The adsorbate's atoms vibrate harmonically on a rigid slab, with imaginary modes and those under 50 cm⁻¹ raised to that, which understates the entropy of what is loosely bound.", "°C": [200, 300, 400], "rev-vdW-DF2_zero_point_change_on_adsorbing_eV": 0.02, "free_energy_of_adsorption_at_10_Pa_eV": {"rev-vdW-DF2": [0.04, 0.32, 0.59], "r²SCAN+rVV10": [-0.22, 0.05, 0.32], "optB88-vdW": [0.05, 0.32, 0.6]}, "log10_rate_constant_per_s": {"rev-vdW-DF2": [4.5, 6.8, 8.3], "r²SCAN+rVV10": [1.7, 4.5, 6.4], "optB88-vdW": [4.6, 6.8, 8.4], "range": [2.9, 2.3, 2.0]}, "unbound_at_this_structure_or_too_weakly_bound_for_a_rate_in": ["RPBE"]}, "in_rev-vdW-DF2": {"bonded": "C to 1 Ir (×2)", "bonds_to_the_slab_Å": {"C1–Ir(s)": [2.14], "C4–Ir(s)": [2.19]}, "own_bonds_Å": {"C1–C4": 1.51, "C4–C5": 1.52, "C4–C9": 1.53}, "bader_charge_e": -0.09, "bader_charges_e": {"C1": -0.12, "C4": -0.06, "C5": 0.01, "C9": 0.02}, "work_function_eV": {"clean": 5.75, "with_it": 5.1}, "d_band_centre_of_the_bonded_atoms_when_clean_eV": -2.13, "largest_move_of_a_slab_atom_Å": 0.15, "wavenumbers_cm-1": "47 106 116 232 232 283 310 364 397 434 564 687 783 903 937 962 998 1021 1055 1182 1193 1334 1350 1388 1393 1410 1419 1428 2864 2884 2918 2937 2946 2978 2992 3003", "poses_and_their_eV_above_it_on_the_structures_mesh": [["C to 1 Ir (×2)", 0.0], ["C to 1 Ir (×2)", 0.02]], "structure_Å": "C1 0.00 0.00 2.16; H2 -1.01 0.13 2.56; H3 0.48 -0.88 2.61; C4 0.84 1.26 2.25; C5 2.19 0.99 2.90; H6 2.70 0.11 2.46; H7 2.04 0.77 3.98; H8 2.87 1.85 2.82; C9 0.12 2.39 2.98; H10 -0.89 2.56 2.58; H11 0.68 3.33 2.93; H12 0.01 2.11 4.05; Ir(s) -0.27 -0.53 0.10; Ir(s) 1.10 1.80 0.15"}, "run_times": ["a search for a fragment's poses with the learned potential PET-MAD (108 atoms): 589 s on 16 vCPUs (AMD EPYC).", "relaxations with a learned potential, and not DFT (108 atoms): 7 s on one shared H100.", "rev-vdW-DF2 relaxation of a slab, 4 runs (96 to 108 atoms): 58 to 237 s each on 16 vCPUs (AMD EPYC).", "rev-vdW-DF2 single point on a slab, with a search for lower electronic states, 3 runs (96 to 108 atoms): 30 to 608 s each on 16 vCPUs (AMD EPYC).", "r²SCAN+rVV10 single point on a slab, with a search for lower electronic states, 2 runs (96 to 108 atoms): 206 to 372 s each on 16 vCPUs (AMD EPYC).", "optB88-vdW single point on a slab, with a search for lower electronic states, 2 runs (96 to 108 atoms): 52 to 100 s each on 16 vCPUs (AMD EPYC).", "RPBE single point on a slab, with a search for lower electronic states, 2 runs (96 to 108 atoms): 39 to 76 s each on 16 vCPUs (AMD EPYC).", "rev-vdW-DF2 force constants of an adsorbate by finite differences in the DFT code, 2 runs (108 atoms): 1,300 to 1,413 s each on 16 vCPUs (AMD EPYC)."]}